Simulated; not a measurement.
{"formula": "SrGeO3", "space_group": "Pm-3m", "property": "band gap under pressure", "method": {"name": "r²SCAN, from cells of slightly less and more volume with the shape and atoms relaxed, at 0 K", "program": "dft", "known_error": "In our tests of r²SCAN on nine mostly stiff crystals without moments, the gap's dE/d ln V was on average 1.0 eV from the measured one and its dE/dP 7 meV per GPa, though a soft crystal's error per GPa can be many times that."}, "notes": ["The remaining notes are on the crystal's structure and ground state.", "The measured crystal that matches it was made under high pressure, and may be only metastable at normal pressure.", "A real form can lie above another if it is made at high pressure or temperature. DFT can also misrank two forms, as r²SCAN puts rutile above anatase, and hcp Co above bcc."], "caution": "The crystal's structure or ground state is in some doubt; see the notes after the results.", "values": {"gap_slope_with_pressure_meV_per_GPa": 68.9, "gap_slope_with_log_volume_eV": -13.3, "least_direct_gap_slope_with_log_volume_eV": -13.4, "hydrostatic_bulk_modulus_GPa": 193}, "measured": ["Measured: bulk modulus 203 GPa (powder, synchrotron X-ray diffraction at 22-55 GPa).", "Measured: bulk modulus 194 GPa (powder X-ray diffraction in a diamond anvil cell)."], "structure": {"cell": {"a": 3.803}, "sites": [["Sr", "1a", 0, 0, 0], ["Ge", "1b", 0.5, 0.5, 0.5], ["O", "3c", 0, 0.5, 0.5]], "relaxed_in": "r²SCAN", "starting_structure": "a measured one from the Crystallography Open Database"}, "ground_state": {"method": "r²SCAN", "program": "dft", "energy_above_hull_meV_per_atom": 84, "band_gap_eV": 0.95, "magnetic_order": "none"}, "notes_on_the_results": {"notes": ["With 2% less and more volume (steps of 0.02 in ln V), and the shape and atoms relaxed, the pressure changes by +4.04 and −3.67 GPa, which is a bulk modulus of 193 GPa.", "The r²SCAN gap changes by +268 meV when squeezed and by −263 meV when stretched, so dE/d ln V is −13.28 eV and dE/dP is 68.9 meV per GPa.", "The least direct gap changes by +271 meV when squeezed and by −266 meV when stretched, so its dE/d ln V is −13.45 eV and its dE/dP is 69.7 meV per GPa.", "The remaining notes are on the crystal's structure and ground state.", "The crystal lies 84 meV per atom above another structure of this formula, a measured one (COD 1530475) in space group P-1.", "At its size, the gap in r²SCAN is typically 20 to 40% too narrow, by our tests, and can be under half the real one."]}, "run_times": {"this_property": ["r²SCAN relaxation in a fixed cell, 3 runs (5 atoms, 686 k-points, 1 step): 3 s each on 4 vCPUs (AMD EPYC), summing to 9 s.", "r²SCAN single point with band energies, 3 runs (5 atoms, bands at 36 k-points): from 2 s (256 k-points) to 2 s (500 k-points) on 4 vCPUs (AMD EPYC), summing to 6 s.", "Together these used 60 vCPU-seconds."]}}